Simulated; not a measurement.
{"formula": "BaHo2ZnO5", "space_group": "Pnma", "property": "relaxed structure and ground state", "method": {"name": "r²SCAN+D3", "program": "our DFT code", "in_general": "The crystal is relaxed with density functional theory in our DFT code, a plane-wave PAW code, using r²SCAN+D3, with spin. That is r²SCAN, a meta-GGA functional, with the D3(BJ) correction for dispersion forces. DFT starts from a learned potential's guess (PET-MAD or PET-OMat) where that lies near the starting structure, and from the starting structure too where the guess goes far. A few collinear magnetic orders are tried wherever a moment survives, and the relaxation keeps the starting symmetry unless such an order lowers it. All this is at 0 K, for perfectly ordered crystals, without zero-point energy, spin–orbit coupling or a Hubbard U. D3 adds an attraction between pairs of atoms, whose strength goes by their elements and their numbers of neighbours. It is used with Becke–Johnson damping and without its three-body term. D4 has one, but its pair terms differ too, since they depend on charges and have other fitted numbers. In the binding between layers, chains or molecules, that difference outweighed the triples in about half of 38 crystals that we compared. For some elements the pairs' strength can change abruptly with the number of neighbours, which put steps of up to 75 meV per atom in the energies of their measured crystals as we scaled the cells. Such steps turned up with Cr, Mn, Fe, Co, Ni, Ge, Mo, Tc, Ru, Pd, In, Sn, W, Re, Tl and Pb, though seldom with some of them.", "caveats": ["Holding 4f in the core leaves false steps in formation energy. Beyond La's own error against measurement, our sesquioxides in plain r²SCAN are bound too weakly by 0.4 eV for each Pr, 0.25 for Nd and 0.1 for Sm, and too strongly by up to 0.1 for Tb to Er and 0.2 for Tm.", "The steps are smaller in alloys. The energy above competing phases mostly cancels these steps. A frozen 4f shell overstates the lanthanides' contraction. In our r²SCAN tests against measured cells, insulators' volumes were typically 2% too large with Pr or Nd and 1 to 2% too small with Dy to Tm, against 0.5% too large with Y, La or Lu.", "Our PAW files hold the 4f electrons of Ho in the core, as those of a trivalent ion, so its 4f moments and levels are left out unless a method treats that shell by name."]}, "notes": ["Ho is calculated as trivalent, with its 4f electrons held in the core, so their moment and levels are left out. Its PAW file is pslibrary's, regenerated by Quantum ESPRESSO 7.5's atomic code with an added f projector that was set by agreement with VASP.", "Holding 4f in the core leaves false steps in formation energy. Beyond La's own error against measurement, our sesquioxides in plain r²SCAN are bound too weakly by 0.4 eV for each Pr, 0.25 for Nd and 0.1 for Sm, and too strongly by up to 0.1 for Tb to Er and 0.2 for Tm. Gd's and Lu's, with 4f in the valence, are 0.15 and 0.2 too weak on that scale. The steps are smaller in alloys. The energy above competing phases mostly cancels these steps. A frozen 4f shell overstates the lanthanides' contraction. In our r²SCAN tests against measured cells, insulators' volumes were typically 2% too large with Pr or Nd and 1 to 2% too small with Dy to Tm, against 0.5% too large with Y, La or Lu."], "structure": {"cell": {"a": 12.228, "b": 5.665, "c": 7}, "sites": [["Ba", "4c", 0.1002, 0.25, 0.0775], ["Ho", "4c", 0.2077, 0.25, 0.6211], ["Ho", "4c", 0.4255, 0.25, 0.9008], ["Zn", "4c", 0.349, 0.25, 0.3091], ["O", "4c", 0.3989, 0.25, 0.5761], ["O", "8d", 0.0654, 0.5021, 0.666], ["O", "8d", 0.2246, 0.0008, 0.36]], "relaxed_in": "r²SCAN+D3", "starting_structure": "a measured one from the Crystallography Open Database", "before_relaxation": {"space_group": "Pnma", "cell": {"a": 12.348, "b": 5.714, "c": 7.074}, "sites": [["Ba", "4c", 0.0997, 0.25, 0.0765], ["Ho", "4c", 0.208, 0.25, 0.6201], ["Ho", "4c", 0.4256, 0.25, 0.8995], ["Zn", "4c", 0.3504, 0.25, 0.3099], ["O", "4c", 0.4029, 0.25, 0.577], ["O", "8d", 0.0719, 0.503, 0.6618], ["O", "8d", 0.2218, 0.004, 0.3447]]}}, "values": {"volume_Å3_per_atom": 13.47, "density_g_per_cm3": 8.39, "formation_energy_eV_per_atom": -3.257, "band_gap_eV": 3.64, "least_direct_gap_eV": 3.64, "magnetic_order_without_4f_moments": "none"}, "measured": ["Measured at an unlisted temperature: a = 12.348 Å, b = 5.714 Å and c = 7.074 Å (Nakamura et al., Journal of the Ceramic Society of Japan 126, 292, 2018; COD 1549363). The relaxed volume is 2.9% smaller. In the measured cell, the relaxed fractional coordinates put every atom within 0.12 Å of its measured place."], "notes_on_the_results": {"notes": ["Relaxed BaHo₂ZnO₅: space group Pnma, 36 atoms in the primitive cell, 13.47 Å³ per atom, 8.39 g/cm³", "Neighbours: Ba has 11 O at 2.69 to 3.24 Å and 1 Zn at 3.17 Å. Ho1 and Ho2 have 7 O at 2.27 to 2.36 Å and 1 Zn at 2.78 to 3.01 Å. Zn has 5 O (1 at 1.97, 2 at 2.02 and 2 at 2.11 Å) and 2 Ho at 2.78 and 3.01 Å [ZnO₅ square pyramid]. O1 has 1 Zn at 1.97 Å, 2 Ho at 2.30 and 2.36 Å and 3 Ba (1 at 2.69 and 2 at 2.83 Å). O2 and O3 have 1 Zn at 2.02 to 2.11 Å, 3 Ho at 2.27 to 2.34 Å and 2 Ba at 2.87 to 3.24 Å. The shortest Ho–Ho distance is 3.30 Å, Ba–Ho 3.45 Å and Ba–Ba 3.90 Å.", "Formation energy: −3.257 eV per atom, from bcc Ba (space group Im-3m), hcp Ho (space group P6_3/mmc, with weak ferromagnetic 5d moments in r²SCAN+D3), hcp Zn (space group P6_3/mmc) and O₂ molecules.", "Magnetism: no moments survive from a start with parallel spins. Ho's 4f moment is left out, since its 4f electrons are held in the core.", "Band gap (r²SCAN+D3): 3.64 eV, direct, at Γ."]}, "run_times": {"this_calculation": ["The learned potential PET-OMat, first guess at the structure, which DFT may not use (36 atoms): 9 s on 4 vCPUs (AMD EPYC).", "Our DFT code, r²SCAN+D3 single point, 2 runs (36 atoms): 11 s (80 k-points) and 18 s (24 k-points, spin-polarised) on 16 vCPUs.", "Our DFT code, r²SCAN+D3 relaxation (36 atoms, 24 k-points, 6 steps): 11 s on 16 vCPUs (AMD EPYC).", "Our DFT code, r²SCAN+D3 single point with band energies (36 atoms, 24 k-points, bands at 60 k-points): 37 s on 16 vCPUs (Intel Xeon).", "Our DFT code, r²SCAN+D3 single point with band energies (36 atoms, 24 k-points, bands at 4 k-points): 16 s on 4 vCPUs (AMD EPYC).", "s-dftd3, D3 dispersion energies at several volumes (36 atoms): 1 s on 4 vCPUs (AMD EPYC).", "Together these used 22 vCPU-minutes."]}}